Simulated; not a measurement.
{"formula": "RbVOF3", "space_group": "Pbam", "property": "effective masses", "method": {"name": "r²SCAN+U without spin–orbit coupling or phonons, as the bare bands' conductivity masses, averaged over each edge's carriers at 300 K", "program": "The DFT code and BoltzTraP2 26.3.1"}, "notes": ["A carrier's mass is the harmonic mean over directions.", "The distance to the next band is the least at one k-point, among the states within 0.1 eV of the edge.", "The moments are held in their order, which a real crystal may have lost at 300 K. Another order, even of nearly the same energy, can halve or double a heavy mass.", "Values are capped at 50 mₑ. A heavier mass is only rough, and the interpolation's noise can make it far too light.", "These masses can depend strongly on the U, and with the same U two codes differed by a quarter in one of our tests. Real carriers in such a crystal may hop as small polarons, which are left out.", "The remaining notes are on the crystal's structure and ground state.", "In our tests on five chlorides and bromides, the gap in r²SCAN with a U was up to 1.5 eV too narrow. We have tested no fluoride, whose gap may be several eV too narrow.", "r²SCAN+U can choose the wrong magnetic order, or give one to a crystal that really has none.", "A U can give moments to a compound with one d electron that really has none, as it does the metal SrVO₃, and VO₂, whose ions really pair."], "caution": "Some of these results are doubtful; see the notes after them.", "structure": {"cell": {"a": 6.746, "b": 14.847, "c": 3.87}, "sites": [["Rb", "4g", 0.193, 0.1682, 0], ["V", "4h", 0.1569, 0.4127, 0.5], ["O", "4h", 0.1114, 0.891, 0.5], ["F", "4g", 0.1101, 0.4145, 0], ["F", "4h", 0.0325, 0.2985, 0.5], ["F", "4h", 0.1553, 0.5438, 0.5]], "relaxed_in": "r²SCAN+U (U = 1 eV on V)", "starting_structure": "a calculated one from the Materials Project"}, "values": {"electron_mass_mₑ": 8.9, "electron_masses_by_direction_mₑ": {"along c": 3.0, "along a": "over 50", "along b": "over 50"}, "electron_density_of_states_mass_mₑ": 24, "effective_density_of_conduction_states_at_300_K_per_cm3": 2.9e+21, "distance_to_the_next_conduction_band_of_its_spin_eV": 0.0, "hole_mass_mₑ": "over 50", "hole_masses_by_direction_mₑ": {"along c": "over 50", "along b": "over 50", "along a": "over 50"}, "hole_density_of_states_mass_mₑ": 41, "effective_density_of_valence_states_at_300_K_per_cm3": 6.5e+21, "distance_to_the_next_valence_band_of_its_spin_eV": 0.0}, "ground_state": {"method": "r²SCAN+U", "program": "dft", "energy_above_hull_meV_per_atom": 3, "magnetic_order": "antiferromagnetic"}, "notes_on_the_results": {"notes": ["Electrons: 2.96 mₑ along c, 8100 along a and 10000 along b, with a harmonic mean of 8.87. Their density-of-states mass, with all bands and valleys, is 23.6 mₑ. Four bands of one spin meet at the edge.", "Holes: 530 mₑ along c, 550 along b and 10000 along a, with a harmonic mean of 790. Their density-of-states mass, with all bands and valleys, is 40.6 mₑ. At the edge's own wavevector, the next band of its spin lies 0.01 eV lower. Among the states within 0.1 eV of the edge, that vertical distance falls to zero.", "The gap of these bands, 2.57 eV, is well under HSE06's, 4.40, but HSE06 can overstate the gaps of such compounds, so either may be the nearer.", "The magnetic cell is twice as large as the crystal's primitive cell. That folds the bands, so the next band can be the same one, brought from another wavevector.", "A check of the slopes at some points suggests that the interpolation makes the holes about 9% too light."], "on_the_method": {"known_error": "We have no test on magnets or on bands as narrow as its electrons' and holes', whose masses depend strongly on the functional and the U, and whose real carriers often hop as small polarons."}}, "run_times": {"this_property": ["r²SCAN+U single point with band energies, 5 runs (48 atoms, 75 k-points, spin-polarised): from 48 s (bands at 2 k-points) to 8.4 min (bands at 320 k-points) on 16 vCPUs (AMD EPYC), summing to 22 min.", "BoltzTraP2, band interpolation and Boltzmann transport (48 atoms, 24 bands, 108 irreducible k-points): 4 s on 4 vCPUs (AMD EPYC).", "Together these used 5.8 vCPU-hours."]}}